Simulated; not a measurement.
{"formula": "AgAlSiSe4", "space_group": "I-4", "property": "surface energy and band edges", "of": {"face": "(0 0 1)", "terminations": ["half a plane of Al, with 2 Se at 1.17 Å beneath it as cut", "half a plane of Al, with 2 Se at 1.17 Å beneath it as cut"]}, "method": {"name": "r²SCAN+rVV10 on a slab, with HSE06 for the band edges that are marked so", "program": "dft", "known_error": "In our tests on ten faces, ionisation energies were on average 0.4 eV off in HSE06 and 0.8 in r²SCAN, and up to 1.1 and 1.7 too low (MgO), and seven faces' affinities 0.3 and 0.4 eV off on average, and up to 0.9 and 1.2; the surface energy is untested."}, "notes": ["The band edges are the crystal's own, and leave out the face's states in the gap, which either side may hold.", "The cut leaves half of one plane on each side, and a face that ends in a whole plane can have very different values.", "The cut breaks 6.0 Al–Se (2.41 Å) bonds per nm², for the two new faces together.", "The slab's two sides end in the same planes, but their atoms may lie differently, so its energy and stress are their means, and any pair of numbers has one for each.", "The slab is bare and stoichiometric. A learned potential (PET-OMat) chose its cut and starting positions, from which r²SCAN+rVV10 relaxed it, with its middle held. A reconstruction may have been missed.", "The remaining notes are on the crystal's structure and ground state.", "r²SCAN+rVV10 puts Cu's and Ag's filled d levels too high, so such a compound's gap is typically 0.6 to 1.1 eV too narrow, and can close."], "caution": "Some of these results are doubtful; see the notes after them.", "values": {"mean_surface_energy_J_per_m2": 0.67, "ionisation_energy_eV": [5.97, 6.73], "electron_affinity_eV": [3.6, 4.36], "ionisation_energy_hse06_eV": [6.33, 7.15], "electron_affinity_hse06_eV": [3.39, 4.21], "filled_surface_states_above_valence_top_eV": 0.71, "empty_surface_states_below_conduction_bottom_eV": 0.13, "mean_tensile_surface_stress_averaged_over_directions_N_per_m": 0.1, "outer_atoms_move_out_from_slab_middle_A": [{"Al": -2.02}, {"Al": -2.43}]}, "structure": {"cell": {"a": 5.766, "c": 10.184}, "sites": [["Ag", "2a", 0, 0, 0], ["Al", "2c", 0, 0.5, 0.25], ["Si", "2b", 0, 0, 0.5], ["Se", "8g", 0.2166, 0.2304, 0.6354]], "relaxed_in": "r²SCAN+rVV10", "starting_structure": "a guess, made by putting other elements into a structure that a learned potential had relaxed, and scaling its cell", "slab": {"atoms": 56, "thickness_A": 20.4, "surface_cell": {"a": 5.77, "b": 11.53, "gamma": 90.0}}}, "ground_state": {"method": "r²SCAN+rVV10", "program": "dft", "energy_above_hull_meV_per_atom": 0, "magnetic_order": "none"}, "notes_on_the_results": {"notes": ["Relaxing forms new Al–Se bonds of 2.41 Å in place of severed ones.", "It moves Ag atoms by up to 3.0 Å, so the values are of a face that has rearranged, and may no longer end as it was cut."]}, "run_times": {"this_property": ["The learned potential PET-OMat, first guess at the structure, which DFT may not use (7 atoms): 10 s on 4 vCPUs (Intel Xeon).", "The learned potential PET-OMat, screening and relaxations of candidate slabs, 4 runs (at most 128 atoms): from 50 s (1 face) to 4.6 min (13 faces) on 16 vCPUs, summing to 7.9 min.", "r²SCAN+rVV10 single point, 24 runs: from 25 s (28 atoms, 16 k-points, cell with vacuum) to 9.3 min (84 atoms, 42 k-points, cell with vacuum) on 16 vCPUs (Intel Xeon), summing to 62 min.", "r²SCAN+rVV10 single point, 6 runs: from 17 s (7 atoms, 96 k-points) to 29 s (14 atoms, 48 k-points) on 4 vCPUs (Intel Xeon), summing to 2.2 min.", "r²SCAN+rVV10 relaxation in a fixed cell, 5 runs (cell with vacuum): from 73 s (42 atoms, 6 k-points, 6 steps) to 15 min (84 atoms, 20 k-points, 13 steps) on 16 vCPUs (Intel Xeon), summing to 28 min.", "r²SCAN+rVV10 single point with band energies, 2 runs (cell with vacuum): 2.5 min (56 atoms, 8 k-points, bands at 22 k-points) and 12 min (84 atoms, 42 k-points, bands at 17 k-points) on 16 vCPUs (Intel Xeon).", "r²SCAN+rVV10 single point with band energies (7 atoms, 4×4×4 k-mesh, bands at 1 k-point): 11 s on 4 vCPUs (Intel Xeon).", "HSE06 single point with band energies (7 atoms, 4×4×4 k-mesh, bands at 4 k-points): 26 s on 16 vCPUs (AMD EPYC).", "HSE06 single point, 2 runs (6 k-points, cell with vacuum): 4.7 min (42 atoms) and 12 min (56 atoms) on 16 vCPUs (Intel Xeon).", "Together these used 35 vCPU-hours.", "These runs were for 6 cuts of its faces together."]}}